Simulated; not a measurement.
{"formula": "FeNi4Pt3", "space_group": "C2/m", "property": "magnetocrystalline anisotropy and orbital moments", "method": {"name": "r²SCAN with spin–orbit coupling, in the projected form, by second variation, summed by tetrahedra", "program": "dft", "known_error": "On 20 ferromagnetic metals in our tests, given their measured structures and orders, it had the measured easy direction for 16 and the anisotropy constant within a factor of two for 10, but another order can reverse its sign. r²SCAN has no unique form for spins that can tilt. On 60 random magnets with small cells, in the DFT code but with smearing, older PAW data and coarser k-meshes, the spin–orbit part in its multicollinear form, which we trust less, differed from the projected form's by a median of 21%, and had the other sign for 6. In the projected form, second variation came within 10% of self-consistent runs for 56 of the 58 of those that had both."}, "notes": ["The anisotropy field is 2K/M, the magnetic hardness is √(K/μ₀M²), and the bound on the energy product is for a coercivity as large as that field.", "With so heavy an element, second variation can be a third off a self-consistent result.", "The anisotropy is for 0 K, and includes the dipolar energy. We haven't tested the orbital moments against measurements.", "An element's sites are numbered as they come in the structure.", "The remaining notes are on the crystal's structure and ground state.", "r²SCAN puts the magnetic metals Cr, Fe and Co too low in energy beside many of their compounds, so one that has been made can seem unstable, most of all where that element is among its competing phases.", "r²SCAN can give a metal moments that are too large, or that the real one lacks, and can choose the wrong order."], "values": {"anisotropy_constant_MJ_per_m3": 1.81, "anisotropy_energy_meV_per_magnetic_atom": 0.23, "easy_axis": "[−0.69 0 1]", "hard_axis": "b", "direction_is_clear_of_the_k_point_error": true, "anisotropy_field_T": 5.6, "magnetic_hardness_parameter": 1.84, "bound_on_the_energy_product_kJ_per_m3": 133, "spin_magnetisation_T": 0.82, "orbital_moments_μB": {"spins along [−0.69 0 1]": {"Fe": 0.059, "Ni1": 0.053, "Ni2": 0.046, "Pt1": 0.072, "Pt2": 0.037}, "spins along [0.13 0 1]": {"Fe": 0.064, "Ni1": 0.021, "Ni2": 0.052, "Pt1": 0.073, "Pt2": 0.055}}}, "structure": {"cell": {"a": 16.807, "b": 2.679, "c": 4.591, "beta": 95.02}, "sites": [["Fe", "2a", 0, 0, 0], ["Ni", "4i", 0.1223, 0, 0.3601], ["Ni", "4i", 0.3787, 0, 0.1144], ["Pt", "2d", 0, 0.5, 0.5], ["Pt", "4i", 0.2505, 0, 0.7496]], "relaxed_in": "r²SCAN", "starting_structure": "a calculated one from the Alexandria database"}, "ground_state": {"method": "r²SCAN", "program": "dft", "energy_above_hull_meV_per_atom": 80, "magnetic_order": "ferromagnetic"}, "notes_on_the_results": {"notes": ["Spin–orbit coupling is added to the collinear state by second variation. In r²SCAN the spin moments within atomic spheres are Fe 3.23, Ni1 0.94, Ni2 0.90, Pt1 0.34, Pt2 0.21 μB. The magnetic atoms are taken to be those of Fe, Ni1 and Ni2.", "The easiest direction is [−0.69 0 1]. Spins along [0.13 0 1] cost 0.233 meV per magnetic atom more, and along b, the hardest, 0.579. The barrier between the first two is K = 1.81 MJ/m³, to within about 0.20 from the k-points and how they are summed.", "In meV per magnetic atom, the energy along [0.13 0 1] less that along [−0.69 0 1] is made of +0.223 from spin–orbit coupling in second variation with smearing, +0.012 from removing the smearing and −0.001 from the dipolar fields between the atoms (without a sample's shape). Half the change in each element's spin–orbit energy is Fe +0.037, Ni +0.055, Pt +0.091. That splits what two elements cause together equally between them, and would add up to the first part if second order were exact.", "Orbital moments are means over a site's atoms, projected on orthogonalised (Löwdin) atomic orbitals, in second variation, and positive where parallel to the atom's spin.", "The dipolar part is summed over the spin density of the run without spin–orbit coupling. It leaves out each atom's field on itself, taking an atom to be all the points that lie nearest to it.", "In its projected form, r²SCAN sees the spin density only along the direction that is being tested, so a tilt of the spins away from that direction has no exchange field.", "The finest k-mesh has 16,200 points. The directions' energies are summed on it by tetrahedra, which have no smearing but converge more slowly with the k-mesh. The density, the spin and orbital moments and the elements' shares have a Gaussian smearing of 0.1 eV. The PAW data and the cutoff, of 627 eV, are the defaults of the DFT code."]}, "run_times": {"this_property": ["r²SCAN single point (8 atoms, 600 k-points, spin-polarised): 77 s on 8 vCPUs (Intel Xeon).", "NumPy and SciPy, dipolar sum over the spin density: 4 s on 8 vCPUs (Intel Xeon).", "r²SCAN single point with force-theorem magnetic anisotropy, continued from the converged state, 2 runs (8 atoms, 600 k-points, spin-polarised): 8.0 min (4,800-point k-mesh for the non-self-consistent bands) and 23 min (16,200-point k-mesh for the non-self-consistent bands) on 8 vCPUs (Intel Xeon).", "Together these used 4.3 vCPU-hours."]}}